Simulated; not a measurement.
{"formula": "CuV2S4", "space_group": "Fd-3m", "property": "sound speeds, the Debye temperature, and rough estimates of the thermal conductivity", "method": {"name": "Christoffel's equation for sound, starting from the crystal as relaxed in PBEsol", "program": "dft", "run_in": "PBEsol", "by_quantity": ["Debye temperature, longitudinal speed of sound, transverse speed of sound: PBEsol, from the elastic constants"], "in_general": "The elastic constants, from strained cells in the ground state's own method, give the speeds and the Debye temperature. Cahill's model gives the conductivity of a glass, and Slack's formula a rough one for the crystal, with no scattering calculated and the anharmonicity guessed from Poisson's ratio. In our test on 51 measured crystals, with r²SCAN's elastic constants, Slack's was typically off by a factor of 2.6, either way. The ground state's own program gives the stresses. Our own scripts fit the elastic constants to them, and apply the published formulas.", "caveats": ["The ground state's runs didn't search the filling of the open d or f shell, so a state of lower energy, perhaps with a gap, may have been missed."]}, "structure": {"origin_choice": 2, "cell": {"a": 9.657}, "sites": [["Cu", "8a", 0.125, 0.125, 0.125], ["V", "16d", 0.5, 0.5, 0.5], ["S", "32e", 0.2552, 0.2552, 0.2552]], "relaxed_in": "PBEsol", "starting_structure": "a calculated one from the Materials Project"}, "values": {"longitudinal_sound_speed_of_a_polycrystal_in_km/s": 5.92, "shear_sound_speed_of_a_polycrystal_in_km/s": 2.88, "Debye_mean_of_the_sound_speeds_in_km/s": 3.24, "highest_sound_speed_in_any_direction_in_km/s": 6.0, "lowest_sound_speed_in_any_direction_in_km/s": 2.8, "acoustic_impedance_of_a_polycrystal_in_MRayl": 25.6, "Debye_temperature_from_the_elastic_constants_in_K": 382, "least_lattice_thermal_conductivity_at_300_K_by_Cahill's_model_in_W/(m_K)": 0.9, "lattice_thermal_conductivity_at_300_K_by_Slack's_formula_in_W/(m_K)": null}, "notes_on_the_results": {"notes": ["Sound, from the elastic constants by the DFT code's PBEsol: in a polycrystal 5.92 km/s lengthwise and 2.88 in shear, from a bulk modulus of 104 GPa, a shear modulus of 36.0 GPa and a density of 4.33 g/cm³. Its acoustic impedance is 25.6 MRayl.", "The three waves' speeds in km/s are 6.00, 2.80 and 2.80 along a. Over all directions they range from 2.80 to 6.00.", "Debye temperature: 382 K, from a mean speed of 3.24 km/s, which is over the single crystal's directions and weights the slowest waves most.", "Cahill's model gives 0.90 W/(m K) at 300 K for the conductivity that its lattice would have as a glass, which is roughly the least that it could have.", "In PBEsol it is a metal, whose electrons carry and scatter heat, so Slack's estimate is left out."]}, "run_times": {"this_calculation": ["PBEsol relaxation in a fixed cell for the elastic constants, 5 runs (14 atoms, 10×10×10 k-mesh, spin-polarised): from 57 s (2 steps) to 15 min (5 steps) on 16 vCPUs, summing to 33 min."]}}